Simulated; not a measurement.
{"formula": "Ca5SbP2", "space_group": "I4/mcm", "property": "Mössbauer parameters", "of": {"nucleus": "121Sb"}, "method": {"name": "r²SCAN+rVV10", "program": "dft", "known_error": "In our tests its isomer shifts missed 16 measured ones by 0.5 mm/s on average, and its quadrupole couplings missed 83 measured ones of various elements, three of them Sb's, by 10% in the median."}, "notes": ["The parameters are for atoms at rest. Velocities are for the γ ray of 37.13 keV. The coupling is eQVzz, for the ground level's tabulated quadrupole moment Q of −543 mb (Stone, IAEA, INDC(NDS)-0833, 2021).", "The hyperfine field rests on the calculated magnetic order, leaves out its orbital and dipolar parts, and isn't given as a value. At Sb in Pd₂MnSb it was 15% too large (Phys. Rev. C 13, OSTI 7362589).", "The isomer shift is against InSb, from the density at the nucleus by a straight line that is fitted to the measured shifts of 16 sites. In our tests that line put InSb itself at +0.47 mm/s, and not at zero. How well it ranks similar crystals hasn't been tested.", "Spin–orbit coupling is left out, which can move the gradients at and beside Sb. In our tests it moved some heavy elements' by next to nothing, and Bi's in Bi₂Se₃ by over half.", "The gradients are those of the magnetic state, whose order, uneven filling of the orbitals or slight distortion can give a site a gradient or an asymmetry that the structure's symmetry forbids.", "The remaining notes are on the crystal's structure and ground state.", "r²SCAN+rVV10 can choose the wrong magnetic order, or give one to a crystal that really has none."], "caution": "The crystal's structure or ground state is in some doubt; see the notes after the results.", "structure": {"cell": {"a": 7.919, "c": 13.588}, "sites": [["Ca", "4c", 0, 0, 0], ["Ca", "16l", 0.1508, 0.6508, 0.1322], ["Sb", "4a", 0, 0, 0.25], ["P", "8h", 0.3423, 0.8423, 0]], "relaxed_in": "r²SCAN+rVV10", "starting_structure": "a guess, made by putting other elements into another crystal's structure, and relaxing or resizing it with learned potentials"}, "values": {"sites": {"Sb": {"isomer_shift_mm_per_s": 1.57, "quadrupole_coupling_mm_per_s": 1.64, "Vzz_1e21_V_per_m2": -3.74, "asymmetry": 0, "Vzz_axis": "along c (towards a neighbouring Ca)", "contact_hyperfine_field_T": null}}}, "ground_state": {"method": "r²SCAN+rVV10", "program": "dft", "energy_above_hull_meV_per_atom": 0, "magnetic_order": "ferromagnetic", "kind_of_order_is_decided_in_this_method": false}, "notes_on_the_results": {"notes": ["At Sb the calculation gives a contact hyperfine field of +12.3 T, counted as positive along the crystal's net spin moment.", "By Löwdin's projections, Sb's valence shell holds 1.59 s and 4.27 p electrons, of which the p orbital along the axis of Vzz holds 1.42 electrons, and the two across it 1.42 each on average. These counts move charge from anions to cations, so they compare only between sites with like neighbours, and to about 0.03 electron. In our tests an imbalance of under 0.2 electron followed the gradient poorly. In a few test crystals an s electron was worth about −19 mm/s of shift, and a p electron +1.", "The remaining notes are on the crystal's structure and ground state.", "The magnetic order is undecided, since a rougher run with opposed spins, which are slight within the atomic spheres, ended near or below parallel spins and wasn't followed up.", "In r²SCAN+rVV10, a gap as narrow as this crystal's is often half the real one, or less."]}, "run_times": {"this_property": ["r²SCAN+rVV10 single point with electric field gradients (16 atoms, 5×5×5 k-mesh, spin-polarised): 25 s on 16 vCPUs (AMD EPYC).", "r²SCAN+rVV10 single point (16 atoms, 5×5×5 k-mesh, spin-polarised): 30 s on 16 vCPUs (AMD EPYC).", "Together these used 15 vCPU-minutes."]}}